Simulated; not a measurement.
{"formula": "MgV2O4", "space_group": "I4_1/a", "property": "barrier to an ion's migration", "of": {"ion": "Mg", "charge": 2, "mechanism": "vacancy", "path": "the easiest"}, "method": {"name": "r²SCAN+U (U = 1 eV on V) in a supercell, on paths from nudged elastic bands in the learned potential PET-OMat", "program": "The DFT code, with UPET 0.3.1 and ASE 3.30 for the paths", "known_error": "For doubly charged ions in magnets we have compared only two barriers with measurements, and r²SCAN+U was within the measured range for Co in CoO, and 0.4 eV above it for Ni in NiO, where half of that came from a saddle that ended in a higher electronic state."}, "notes": ["The barrier is the least energy, above the lowest form of one isolated vacancy, at which the hops that were found join into an endless path. The energy to make the vacancy, its binding to other defects, and zero-point motion are left out.", "The supercell has 56 atoms and repeats every 8.5 Å, with the crystal's lattice held. The vacancy is made by removing Mg²⁺, against a uniform background charge, so no polaron goes with it.", "The potential's own figures, the hops' lengths and the size corrections come from structures that the learned potential PET-OMat relaxed and DFT didn't. The potential was trained on PBE, and has no notion of charge.", "Each energy has its own size correction, for the strain between the defect and its periodic copies, which the potential finds in a cell of 280 atoms. By a sum over point charges, the charge's interaction with its copies makes the barrier too high by about 0.8 eV divided by the static permittivity, which wasn't calculated.", "The search follows a limited number of forms and hops, and can miss a lower path.", "Fixed settings of the search for hops, unless a run says otherwise: BFGS relaxes the defect's forms to 0.015 eV/Å or for 150 steps, whichever comes first. Each hop is first relaxed halfway along, in up to 5 of the roomiest ways past the atoms in between. Only hops that may bear on a barrier, and a few more, get a band, by one of those ways. Another way gets one only if its middle lies below that band's top, so a lower way can be missed. A band starts with 5 to 9 images between its ends, and has springs of 1 eV/Å² and the improved tangent. FIRE moves it to 0.3 eV/Å or for 25 steps, and then, with its top image climbing and looser limits for the others, to 0.04 eV/Å or for 80 steps. A band that passes a resting place is split there. A top image that hasn't settled is then moved on its own, by BFGS. A hop is given up if its ends relax to other places, if over 0.12 eV/Å is left on its top image, or if an atom jumps over 2.2 Å between images. In a larger cell BFGS relaxes each form and saddle to 0.01 eV/Å or for 110 steps, with a saddle kept from moving along its unstable mode, or along its band if none is found. It counts as lost there if its fastest atom's distance to one of its 4 nearest neighbours changes by over 0.3 Å. Any band still running 120 minutes into the search is stopped, and so is any relaxation at 180 minutes.", "Fixed settings of the denser bands in PET-OMat: up to 12 hops that still have no saddle, and may decide the easiest path or the barrier that was asked for, get such bands from two starts, and keep the lower. Those have 7 to 35 images between their ends, whatever number the run has set, and springs of 5 eV/Å². FIRE moves them whole for up to 250 steps, and only then do their top images climb, by BFGS. They are given up 220 minutes into the search, and in this potential the search's other two limits on time are 180 minutes longer than usual.", "Fixed settings of DFT's correction of a hop: it takes up to 10 quasi-Newton steps, which start from the potential's force constants and move no atom over 0.2 Å. They end once the next is predicted to change the energy by under 0.02 eV, or 0.06 after the last that is allowed, and that change is added. A saddle whose first forces reach 0.15 eV/Å (rms) is also tested by a step off it, if any step is left.", "The remaining notes are on the crystal's structure and ground state.", "In our tests on oxides, the gap in r²SCAN with a U missed measured ones by 0.5 eV on average, and was about as often too wide as too narrow.", "r²SCAN+U can choose the wrong magnetic order, or give one to a crystal that really has none.", "With a U, an order of the d orbitals can distort a crystal far more than it really does."], "caution": "Some of these results are doubtful; see the notes after them.", "values": {"barrier_eV": 0.6, "path_crosses_the_crystal": "in all three directions", "hops_calculated_in_DFT": [{"between": "the plain vacancy and the split vacancy", "length_Å": 1.82, "direction": "along ⟨201⟩", "saddle_above_the_lowest_form_eV": 0.57}, {"between": "the plain vacancy and the split vacancy", "length_Å": 1.83, "direction": "along ⟨201⟩", "saddle_above_the_lowest_form_eV": 0.6}], "energy_above_the_lowest_form_eV": {"the plain vacancy": 0.0, "the split vacancy": 0.07}, "neighbours_of_the_moving_ion": {"at_the_limiting_saddle": "3 O at 1.92 Å", "nearest_other_atom_there": "O at 2.75 Å", "nearest_O_there_had_they_not_moved": "1.87 Å", "nearest_O_when_it_is_on_its_lattice_site": "4 at 1.97 Å"}, "size_correction_in_the_barrier_eV": -0.04, "by_the_learned_potential_alone": {"barrier_eV": 0.58, "energies_along_the_limiting_hop_without_size_correction_eV": [0.0, 0.17, 0.49, 0.62, 0.51, 0.3, 0.2], "limiting_hop_bows_by_Å": 0.0}}, "structure": {"origin_choice": 2, "cell": {"a": 5.991, "c": 8.342}, "sites": [["Mg", "4a", 0, 0.25, 0.125], ["V", "8d", 0, 0, 0.5], ["O", "16f", 0.0083, 0.0189, 0.7396]], "relaxed_in": "r²SCAN+U (U = 1 eV on V)", "starting_structure": "a measured one from the Crystallography Open Database"}, "ground_state": {"method": "r²SCAN+U", "program": "dft", "energy_above_hull_meV_per_atom": 0, "magnetic_order": "antiferromagnetic"}, "notes_on_the_results": {"notes": ["As the potential relaxes it, without DFT, the vacancy is lowest on a single site. It is 0.08 eV higher when split, with one Mg between two empty sites that lie 3.65 Å apart (that Mg has 6 O at 2.09 to 2.17 Å and 6 V at 3.01 Å).", "The supercell's net moment is 0.0 μB with the vacancy at rest, and 0.0 at the saddle. Each was started from one pattern of spins, and other states of the spins or orbitals, which weren't searched, could shift the barrier.", "On the potential's vacancy and saddle, r²SCAN+U found forces of 0.24 eV/Å (rms). Relaxing them in r²SCAN+U moved atoms by up to 0.05 Å. That took 1 step for the vacancy and 1 step for the saddle.", "Of 6 candidate hops, the potential has a finished band for 2. The search dropped 1 of the 6 beforehand, for lying over about 5 eV halfway or for sliding to another resting place. Those with no finished band include one from the split vacancy to the split vacancy, in which 2 atoms move, by 1.83 and 1.82 Å, whose roughly relaxed middle lies at 1.27 eV.", "To the potential this lattice is squeezed, with a mean pressure of 9.3 GPa, which can shift its own values. PET-OMat learned the oxides and fluorides of V with a Hubbard U. PET-OMat takes no spins as input, and learned mostly from parallel ones.", "In the supercell the potential has 0.62 eV for the saddle that limits its own easiest path, and on the same structures, with no atom moved, a second potential, MACE-MPA-0, has 0.59 eV.", "The remaining notes are on the crystal's structure and ground state.", "The crystal's relaxation began in space group Fd-3m with 14 atoms in the primitive cell, and didn't keep that symmetry."]}, "run_times": {"this_property": ["The learned potential PET-OMat, relaxations and nudged elastic bands for a vacancy's hops, then single points of the smaller cell in MACE-MPA-0 (55 atoms, at least 2 paths, minima and saddles relaxed again with 279 atoms): 75 s on 16 vCPUs (Intel Xeon).", "The learned potential PET-OMat, finite-difference Hessian to precondition DFT's steps, 4 runs (55 atoms): 32 to 48 s each on 4 vCPUs, summing to 2.6 min.", "r²SCAN+U single point, 11 runs (55 atoms, 1 k-point, spin-polarised, charged cell): 32 to 54 s each on 4 vCPUs (AMD EPYC), summing to 8.2 min.", "Together these used 64 vCPU-minutes."]}}